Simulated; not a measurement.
{"formula": "Mg3HgSe4", "space_group": "P-43m", "property": "point defect", "of": {"defect": "Al on Mg's site"}, "method": {"name": "r²SCAN+rVV10 supercell at one k-point, searched from several starting structures in PBEsol, corrected for its size, and set against HSE06's band edges", "program": "VASP 6.6.1, with our DFT code for the band edges and the permittivity, and pydefect 0.10.1 for the correction"}, "notes": ["Charges from +1 to −1 were calculated, in a supercell of 48 atoms whose images lie 10.4 Å apart. There, at one mean-value k-point, away from Γ, VASP relaxed eight defect structures with PBEsol, and then, with r²SCAN+rVV10, the best at each charge that the defect held. A relaxation stops, often at its first step in the second functional, once it is predicted to gain under 4 meV more in the first or 8 meV in the second, and that gain is counted. One that runs out of steps may have up to 50 meV left. The size correction (after Kumagai and Oba) uses a static permittivity of 9.2.", "Only the nearest neighbours are listed, so longer bonds may be left out.", "The remaining notes are on the crystal's structure and ground state.", "The gap in r²SCAN+rVV10 is typically 20 to 30% too narrow, by our tests.", "With spin–orbit coupling a gap in r²SCAN+rVV10 is usually too narrow, so it needn't be nearer the real one than the gap without."], "caution": "Some of these results are doubtful; see the notes after them.", "structure": {"cell": {"a": 5.979}, "sites": [["Mg", "3c", 0, 0.5, 0.5], ["Hg", "1a", 0, 0, 0], ["Se", "4e", 0.2575, 0.2575, 0.2575]], "relaxed_in": "r²SCAN+rVV10", "starting_structure": "a calculated one, made by putting other elements into a structure from the Materials Project or the Crystallography Open Database and relaxing it with the learned potential PET-OMat"}, "values": {"host_band_gap_eV": 2.33, "stable_charges": [1, 0], "transition_levels": [{"charges": "+1/0", "above_valence_band_eV": 2.3, "below_conduction_band_eV": 0.03, "kind": "shallow donor"}], "formation_energy_with_fermi_level_at_valence_band_top_eV": {"+1": -1.4, "0": 0.9, "-1": 3.81}, "formation_energy_with_fermi_level_in_mid_gap_eV": -0.24, "growth_for_these_energies": {"favours_the_defect": "most", "chemical_potentials_from_elements_at_0_K_eV": {"Al": -1.83, "Mg": -2.44}, "in_equilibrium_with": ["the phases into which the crystal would decompose, in its place", "elemental Hg", "solid HgSe from the Materials Project", "solid MgSe from the Materials Project", "solid HgAl₂Se₄ from the Materials Project"]}}, "ground_state": {"method": "r²SCAN+rVV10", "program": "our DFT code", "energy_above_hull_meV_per_atom": 31, "magnetic_order": "none"}, "notes_on_the_results": {"notes": ["Aligned by the mean electrostatic potential, HSE06's valence-band top lies 0.31 eV below r²SCAN+rVV10's, and its conduction-band bottom 0.19 eV above r²SCAN+rVV10's, whose gap is 1.83 eV with the supercell's settings. These values leave out spin–orbit coupling, which narrows the ground state's gap by 0.12 eV. Unless it is said below, a deep level stays put while those edges move, so its depth changes by that edge's shift.", "The level (+1/0) is shallow: no deeper state of its electron was found by a search that began in PBEsol, and a hydrogen-like model with a calculated band mass of 0.18 free-electron masses binds it by roughly 0.029 eV. No negative state was found to be stable in the gap (though the crossing (+1/−1) lies only 0.27 eV inside the conduction band).", "At a charge of +1, it has 4 Se at 2.42 Å, where Mg had 4 Se at 2.56 Å.", "At a charge of −1 it or the atoms near it can rearrange, but the best such structure that was found misses being stable by 0.58 eV where it comes nearest: it has 4 Se at 2.33 to 2.45 Å, where Mg had 4 Se at 2.56 Å, and one Hg atom has moved 1.7 Å off its site.", "These energies put the crystal 31 meV per atom above its competing phases of other formulas, so it is taken as level with them, which narrows the chemical potentials' range or fixes them.", "At a charge of −1 the extra electrons spread widely from each of the search's usual starting structures that settled in PBEsol, whose conduction band lies too low. So two distorted starting structures were relaxed again at a k-point where that band lies 0.24 eV higher. The lowest structure that kept those electrons localised was relaxed in r²SCAN+rVV10 at the usual k-point, and kept them there too.", "With the Fermi level less than 1.40 eV above the valence-band top its energy is below zero, so it would form until it had pushed the Fermi level back.", "Another form of this crystal is 1 meV per atom lower, so this one may be unstable to a distortion that this supercell can't hold."], "on_the_method": {"known_error": "Twenty donors' levels were 0.15 eV from measured ones on average, but the seven deeper than 0.1 eV were 0.4 off and the worst 1.4; formation energies were 0.5 eV off for Schottky and Frenkel pairs, nearly all in halides, and a like calculation of neutral oxygen vacancies was 0.8 eV off."}}, "run_times": {"this_property": ["Our DFT code, r²SCAN single point, 2 runs (8 atoms): 7 s (54 k-points) and 8 s (256 k-points) on 4 vCPUs.", "Our DFT code, r²SCAN single point with band energies, 2 runs (8 atoms, 54 k-points): 6 s (bands at 2 k-points) and 9 s (bands at 19 k-points) on 4 vCPUs.", "Our DFT code, HSE06 single point (8 atoms, 54 k-points): 16 s on 16 vCPUs (AMD EPYC).", "Our DFT code, r²SCAN single point with band energies (8 atoms, 5×5×5 k-mesh, bands at 4 k-points): 8 s on 4 vCPUs (Intel Xeon 6975P-C).", "Our DFT code, r²SCAN DFPT Γ-point phonons, permittivity and Born charges with their ground state (8 atoms, 5×5×5 k-mesh, further k-points of its own for the field's response): 93 s on 4 vCPUs (Intel Xeon 6975P-C).", "pydefect, finite-size charge corrections, 15 runs: 2 to 4 s each on 4 vCPUs (AMD EPYC), summing to 41 s.", "Its runs, timed or not, include those on the perfect crystal, and any on an element, but not those behind its hull of competing phases."]}}